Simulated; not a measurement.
{"material": "Im-3m Nb(110) on Pm-3n V₃Sb(110)", "family": "joints between two conductors", "design": {"substrate": "V3Sb", "film": "Nb", "fit": 1}, "method": "One abrupt interface between two stoichiometric slabs in vacuum, at 0 K, with the film strained to the substrate. Indices are on the axes of each space group's standard setting. Each crystal was relaxed beforehand in r²SCAN+rVV10 in VASP. The learned potential PET-MAD ranked its faces and endings, and with D3 chose the arrangement, and but for magnetic metals and some other magnets set the film's thinning and inner displacements and each slab's far face, which DFT holds as they are. r²SCAN+rVV10 in our DFT code (PAW, 480 eV, dipole correction) relaxed up to 6 Å on each side of the interface, and the same atoms of each slab alone, for up to three pairs of endings. The values are those of the pair with the highest work of separation less the cost of its two cuts, which is the potential's less what the bare slabs gain in DFT.", "check_against_measurements": {"summary": "The works were compared with published values for 30 pairs. The 6 pairs of solid elements, whose values rest on estimated surface energies, were 0.27 J/m² off (root mean square), but the 24 of a metal on a carbide, nitride or boride, mostly measured as liquid drops and then raised by 28% (the median by which the solid metals' calculated surface energies exceed their liquids' measured surface tensions), were 1.3 J/m² too high on average, and their differences hardly beat predicting none (1.15 against 1.26 J/m²). The work functions of 41 faces, nearly all of elements, were 0.31 eV off, and 0.11 eV too low on average. Works between other compounds, and the distance, are unchecked. About a fifth of the library was added after this comparison: most of its magnets, ordered alloys and semimetals, every crystal of over 24 atoms, and those with Pr, Nd or a noble gas.", "properties": {"work of separation": {"bar": "missed, with an error in a change of 1.18 J/m², against a bar of 0.45 and 1.44 for predicting no change", "least_change_taken_as_resolved": "1.45 J/m²"}, "contact potential": {"bar": "missed, with an error in a change of 0.41 eV, against a bar of 0.30 and 0.82 for predicting no change", "least_change_taken_as_resolved": "0.45 eV"}}}, "warnings": ["Nothing tests how far the two crystals would react in time, or whether this interface could be grown. Other faces, endings or oxygen contents can give very different values."], "substrate": {"formula": "V3Sb", "space_group": "Pm-3n", "lattice_lengths_A": [4.899, 4.899, 4.899], "face": "(110)", "cells_in_the_ending": 1, "outer_planes_before_relaxing": "V₂, V₂ at 0.9 Å, V₂ at 1.7 Å, Sb₂ at 2.6 Å", "on_the_relaxed_bare_face": "each element's outermost atom lies at a depth of 0.0 Å for V and 2.5 Å for Sb", "bare_work_function_eV": 3.83}, "film": {"formula": "Nb", "space_group": "Im-3m", "lattice_lengths_A": [3.294, 3.294, 3.294], "face": "(110)", "cells_in_the_ending": 1, "outer_planes_before_relaxing": "Nb, Nb at 2.3 Å", "note": "The lattice lengths are the unstrained crystal's, and the bare levels the strained film's.", "bare_work_function_eV": 4.72}, "fit": "9 cells of Nb(110) on 2 of V₃Sb(110), with [1-1-1] along [1-11], in 67.9 Å² and 109 atoms; the film is strained by −0.9% and −0.9% in the plane and +1.5% along its normal", "values": {"work_of_separation_J_per_m2": 4.63, "shortest_distance_across_A": 2.32, "contact_potential_eV": 0.89}, "standard_errors": {}, "definitions": {"work_of_separation_J_per_m2": "The energy to part the interface into two relaxed slabs, with the film still strained.", "shortest_distance_across_A": "The shortest distance between an atom of the substrate and one of the film.", "contact_potential_eV": "The film's work function less the substrate's, on the bare faces that join."}, "search": ["the learned potential PET-MAD, with D3's dispersion, relaxed 30 placings of 3 pairs of endings, and has a work of separation of 5.09 J/m² for this one", "V₃Sb ends, before relaxing and in one cell of its face, in V₂, V₂ at 0.9 Å, V₂ at 1.7 Å, Sb₂ at 2.6 Å"], "other_endings": ["in the same DFT with V₃Sb ending in Sb, V₂ at 0.9 Å, V₂ at 1.7 Å, V₂ at 2.6 Å (the cut goes through a plane of Sb₂, and leaves it partly filled, with Sb), which ranks 1.02 J/m² behind: contact potential +0.27 eV and work of separation 3.58 J/m², with a bare work function of 4.45 eV for V₃Sb and Nb–V nearest across (its joined cell's furthest atom, of Nb, moved 2.01 Å; less sure, for a rearranged joined cell)"], "bonding": "shortest distance across 2.32 Å (Nb–V, the film's atom first); contacts within 1.17 times their covalent radii and 0.7 Å of both atoms' shortest: Nb–V 30.9 per nm² at 2.32–3.37 Å", "structure": {"cell_A": [[4.899, 6.928, 0.0], [-4.899, 6.928, 0.0], [0.0, 0.0, 38.4]], "symbols": "Sb Sb V V V V V V Sb Sb V V V V V V Sb Sb V V V V V V Sb Sb V V V V V V Sb Sb V V V V V V Sb Sb V V V V V V Sb Sb V V V V V V Sb Sb V V V V V V Nb Nb Nb Nb Nb Nb Nb Nb Nb Nb Nb Nb Nb Nb Nb Nb Nb Nb Nb Nb Nb Nb Nb Nb Nb Nb Nb Nb Nb Nb Nb Nb Nb Nb Nb Nb Nb Nb Nb Nb Nb Nb Nb Nb Nb", "substrate_atoms": 64, "positions_from_the_learned_potential_A": [[0.0, 0.01, 7.2], [-2.45, 10.38, 7.21], [2.45, 6.1, 8.12], [-0.0, 4.29, 8.12], [-3.68, 8.66, 9.0], [-1.22, 8.66, 9.0], [2.45, 4.38, 9.78], [-0.0, 6.01, 9.78], [-0.0, 3.47, 10.7], [-2.45, 6.93, 10.7], [-2.45, 9.52, 11.53], [0.0, 0.88, 11.53], [1.22, 5.2, 12.4], [-1.22, 12.12, 12.4], [-2.45, 7.79, 13.27], [-0.0, 2.6, 13.27], [0.0, 0.0, 14.13], [2.45, 3.46, 14.13], [2.45, 6.06, 14.98], [0.0, 4.33, 15.0], [1.22, 1.74, 15.84], [-1.23, 8.65, 15.82], [2.44, 4.34, 16.72], [0.01, 6.05, 16.72], [0.0, 3.43, 17.57], [-2.46, 6.91, 17.5], [-2.43, 9.53, 18.51], [0.04, 0.78, 18.67], [1.25, 5.26, 19.39], [3.66, 5.2, 19.24], [-2.43, 7.57, 20.03], [0.38, 2.72, 20.09], [0.0, 6.94, 7.2], [2.45, 10.38, 7.21], [-2.45, 6.1, 8.12], [-0.0, 11.22, 8.12], [1.22, 8.66, 9.0], [-1.22, 1.73, 9.0], [-2.45, 4.38, 9.78], [-0.0, 12.94, 9.78], [-0.0, 10.39, 10.7], [2.45, 6.93, 10.7], [2.45, 9.52, 11.53], [0.0, 7.8, 11.53], [1.22, 12.12, 12.4], [-1.22, 5.2, 12.4], [2.45, 7.79, 13.27], [0.0, 9.53, 13.27], [0.0, 6.93, 14.13], [2.45, 10.39, 14.13], [-2.45, 6.05, 14.96], [0.0, 11.28, 14.94], [1.23, 8.65, 15.81], [-1.21, 1.74, 15.82], [-2.42, 4.3, 16.73], [-0.0, 13.02, 16.74], [0.01, 10.4, 17.45], [2.46, 6.97, 17.53], [2.44, 9.63, 18.69], [-0.02, 7.78, 18.47], [1.25, 12.06, 19.23], [-1.16, 5.24, 19.29], [2.3, 7.77, 20.04], [-0.17, 9.57, 19.91], [-0.58, 7.35, 31.2], [-1.13, 8.89, 28.94], [-0.59, 7.35, 26.57], [-1.08, 8.92, 24.15], [-0.37, 7.34, 21.55], [1.05, 9.66, 31.2], [0.5, 11.2, 28.94], [1.05, 9.66, 26.57], [0.48, 11.24, 24.14], [1.14, 9.78, 21.88], [-1.67, 10.43, 31.2], [2.68, 5.04, 28.94], [-1.67, 10.43, 26.57], [2.71, 5.0, 24.2], [-1.86, 10.46, 21.54], [-2.22, 5.04, 31.2], [-2.76, 6.58, 28.94], [-2.22, 5.04, 26.57], [-2.74, 6.57, 24.23], [-2.23, 5.19, 21.74], [-0.04, 12.74, 31.2], [4.31, 7.35, 28.94], [-0.04, 12.74, 26.57], [4.3, 7.31, 24.26], [-0.01, 12.87, 21.57], [2.14, 6.58, 31.2], [1.59, 8.12, 28.94], [2.14, 6.58, 26.57], [1.59, 8.15, 24.25], [2.22, 6.43, 21.96], [-3.31, 8.12, 31.2], [1.05, 2.73, 28.94], [-3.31, 8.12, 26.57], [1.03, 2.75, 24.29], [-3.36, 8.22, 22.16], [-1.13, 1.96, 31.2], [-1.67, 3.5, 28.94], [-1.13, 1.96, 26.57], [-1.71, 3.54, 24.28], [-1.2, 2.01, 21.99], [0.5, 4.27, 31.2], [-0.04, 5.81, 28.94], [0.5, 4.27, 26.57], [-0.04, 5.86, 24.21], [0.4, 4.35, 21.95]], "relaxed_positions_A": [[0.0, 0.01, 7.2], [-2.45, 10.38, 7.21], [2.45, 6.1, 8.12], [-0.0, 4.29, 8.12], [-3.68, 8.66, 9.0], [-1.22, 8.66, 9.0], [2.45, 4.38, 9.78], [-0.0, 6.01, 9.78], [-0.0, 3.47, 10.7], [-2.45, 6.93, 10.7], [-2.45, 9.52, 11.53], [0.0, 0.88, 11.53], [1.22, 5.2, 12.4], [-1.22, 12.12, 12.4], [-2.45, 7.79, 13.27], [0.0, 2.6, 13.27], [0.0, 0.0, 14.13], [2.45, 3.46, 14.13], [2.45, 6.05, 14.99], [0.0, 4.33, 15.0], [1.22, 1.73, 15.84], [-1.24, 8.65, 15.83], [2.43, 4.34, 16.74], [-0.01, 6.06, 16.74], [-0.01, 3.43, 17.57], [-2.48, 6.9, 17.5], [-2.42, 9.49, 18.5], [0.04, 0.79, 18.77], [1.21, 5.31, 19.4], [3.63, 5.18, 19.29], [-2.4, 7.47, 20.05], [0.5, 2.83, 20.1], [0.0, 6.94, 7.2], [2.45, 10.38, 7.21], [-2.45, 6.1, 8.12], [-0.0, 11.22, 8.12], [1.22, 8.66, 9.0], [-1.22, 1.73, 9.0], [-2.45, 4.38, 9.78], [-0.0, 12.94, 9.78], [-0.0, 10.39, 10.7], [2.45, 6.93, 10.7], [2.45, 9.52, 11.53], [0.0, 7.8, 11.53], [1.22, 12.12, 12.4], [-1.22, 5.2, 12.4], [2.45, 7.79, 13.27], [0.0, 9.53, 13.27], [0.0, 6.93, 14.13], [2.45, 10.39, 14.13], [-2.45, 6.04, 14.97], [-0.0, 11.28, 14.96], [1.23, 8.65, 15.82], [-1.22, 1.74, 15.83], [-2.44, 4.29, 16.75], [-0.02, 13.02, 16.75], [0.0, 10.4, 17.47], [2.46, 6.97, 17.54], [2.43, 9.62, 18.77], [-0.05, 7.77, 18.49], [1.22, 12.05, 19.28], [-1.17, 5.23, 19.31], [2.22, 7.76, 20.05], [-0.27, 9.58, 19.95], [-0.54, 7.38, 31.22], [-1.08, 8.93, 28.97], [-0.54, 7.39, 26.59], [-1.04, 8.94, 24.21], [-0.36, 7.38, 21.61], [1.09, 9.69, 31.22], [0.55, 11.23, 28.97], [1.09, 9.69, 26.59], [0.54, 11.27, 24.2], [1.18, 9.8, 21.89], [-1.63, 10.46, 31.22], [2.73, 5.08, 28.97], [-1.63, 10.46, 26.59], [2.75, 5.05, 24.26], [-1.72, 10.53, 21.75], [-2.17, 5.07, 31.22], [-2.72, 6.62, 28.97], [-2.17, 5.08, 26.59], [-2.72, 6.63, 24.24], [-2.19, 5.17, 21.81], [0.0, 12.77, 31.22], [4.36, 7.39, 28.97], [0.0, 12.77, 26.59], [4.34, 7.37, 24.26], [0.03, 12.89, 21.65], [2.18, 6.61, 31.22], [1.64, 8.16, 28.97], [2.18, 6.62, 26.59], [1.63, 8.19, 24.27], [2.25, 6.52, 22.02], [-3.26, 8.15, 31.22], [1.09, 2.77, 28.97], [-3.26, 8.16, 26.59], [1.09, 2.79, 24.3], [-3.34, 8.29, 22.12], [-1.08, 1.99, 31.22], [-1.63, 3.54, 28.97], [-1.09, 2.0, 26.59], [-1.68, 3.55, 24.26], [-1.15, 2.06, 21.88], [0.55, 4.3, 31.22], [0.0, 5.85, 28.97], [0.55, 4.31, 26.59], [-0.01, 5.89, 24.24], [0.46, 4.4, 22.0]], "largest_force_eV_per_A": 0.028}, "run_times": ["structure search with the learned potential PET-MAD and D3 (109 atoms): 223 s on 16 vCPUs (AMD EPYC).", "r²SCAN+rVV10 relaxation of a slab in our DFT code, 5 runs (45 to 109 atoms): 39 to 345 s each on 16 vCPUs (AMD EPYC, Intel Xeon).", "r²SCAN+rVV10 single point of a slab in our DFT code, 5 runs (45 to 109 atoms): 31 to 206 s each on 16 vCPUs (AMD EPYC, Intel Xeon)."]}